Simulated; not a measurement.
{"formula": "Cs3VBr7", "space_group": "P4/mbm", "property": "orbital make-up of the electronic states", "method": {"name": "r²SCAN+U+rVV10 (U = 1 eV on V), with Löwdin's projections of the states", "program": "our DFT code", "known_error": "In our tests on eleven compounds of Cr to Ni, VASP's U, which acts on other orbitals than our DFT code's, gave the d states 1 to 9 points more of the valence edge, in one made the lowest empty state another band's, and moved the d states' centre up by up to 0.4 eV and the anion's p down by up to 0.6 in the five where those were compared, while another choice of orbitals often changes a share by 10 to 60% of itself."}, "notes": ["Our DFT code projects the states on free atoms' orbitals, made orthogonal by Löwdin's method, and our own script averages over energy, so counts and shares are approximate.", "A shell's centre is the mean energy of the middle 80% of its filled states, over all its element's atoms, and its marks are the means around their 10% and 90% points. Its count includes its share of the bonds, so a formally empty shell has one too.", "Energies are from the valence-band top, and states are counted down to −17 eV. A shell may have gaps between its marks, so its centre is a mean and needn't be a level. Weight in a distant band can pull a mark far out, and the centre too.", "The U lowers the filled states of the shell that it acts on and raises the empty ones, so these figures depend on its size.", "The shares of the highest filled and the lowest empty state are means over any states that are degenerate with them. Those within 0.3 eV can differ, since a flatter band nearby can outweigh that state.", "The rest of the states lies in shells that aren't named, such as most elements' outer s, or in no orbital, as between the atoms. Most metals' empty p shells aren't projected on, so their neighbours' counts and shares take in part of that weight.", "The empty d shell of Cs isn't projected on, so the other atoms' shares take in part of that weight.", "These states are calculated without spin–orbit coupling, which would split Br 4p and Cs 5p.", "The remaining notes are on the crystal's structure and ground state.", "In our tests on five chlorides and bromides, the gap in r²SCAN with a U was up to 1.5 eV too narrow.", "r²SCAN+U+rVV10 can choose the wrong magnetic order, or give one to a crystal that really has none.", "A U can give moments to a compound with one d electron that really has none, as it does the metal SrVO₃, and VO₂, whose ions really pair."], "caution": "The crystal's structure or ground state is in some doubt; see the notes after the results.", "values": {"filled_shells": {"Cs 5p": {"electrons_per_atom": 6.0, "centre_eV": -6.73, "lower_mark_eV": -6.9, "upper_mark_eV": -6.5}, "V 3d": {"electrons_per_atom": 3.4, "centre_eV": -2.5, "lower_mark_eV": -4.5, "upper_mark_eV": -0.5}, "Br 4p": {"electrons_per_atom": 5.5, "centre_eV": -1.45, "lower_mark_eV": -3.2, "upper_mark_eV": -0.2}}, "shares_within_0.3_eV_of_the_valence_band_top_percent": {"Br 4p": 96, "V 3d": 2, "the rest": 3}, "shares_within_0.3_eV_of_the_conduction_band_bottom_percent": {"V 3d": 73, "Br 4p": 26, "the rest": 2}, "shares_of_the_highest_filled_state_percent": {"Br 4p": 97, "V 3d": 2, "the rest": 1}, "shares_of_the_lowest_empty_state_percent": {"V 3d": 78, "Br 4p": 19, "the rest": 3}, "other_spins_edge_below_the_valence_band_top_eV": 0.02, "other_spins_edge_above_the_conduction_band_bottom_eV": 1.07, "top_and_bottom_have_opposite_spins": false}, "structure": {"cell": {"a": 10.388, "c": 7.403}, "sites": [["Cs", "2a", 0, 0, 0], ["Cs", "4h", 0.1766, 0.6766, 0.5], ["V", "2d", 0, 0.5, 0], ["Br", "2b", 0, 0, 0.5], ["Br", "4g", 0.1694, 0.6694, 0], ["Br", "8k", 0.381, 0.881, 0.2363]], "relaxed_in": "r²SCAN+U+rVV10 (U = 1 eV on V)", "starting_structure": "a calculated one from the Alexandria database"}, "ground_state": {"method": "r²SCAN+U+rVV10", "program": "our DFT code", "energy_above_hull_meV_per_atom": 48, "magnetic_order": "ferromagnetic", "kind_of_order_is_decided_in_this_method": false}, "notes_on_the_results": {"notes": ["The highest energy at which Cs 5p holds most of the states is −6.49 eV, and the next band begins 2.45 eV above that.", "The remaining notes are on the crystal's structure and ground state.", "The magnetic order is undecided, since the lowest states are too close to rank with confidence. The spins lie 7.3 Å or more apart and hardly couple, so they would be paramagnetic at all but the lowest temperatures.", "The gap depends on the order: in r²SCAN+U+rVV10 and on the same k-points, another state, with opposed spins and no net moment, has a gap that is 0.23 eV wider.", "The electrons with a U may settle in several states, and this is the lowest that a search found in this cell."]}, "run_times": {"this_property": ["Our DFT code, r²SCAN+U+rVV10 single point with density of states (22 atoms, 36 k-points, 288-point k-mesh for the density of states, spin-polarised): 2.6 min on 16 vCPUs (Intel Xeon)."]}}